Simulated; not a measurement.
{"formula": "Zr4SiTe2", "space_group": "I4/mcm", "property": "orbital make-up of the electronic states", "method": {"name": "r²SCAN, with Löwdin's projections of the states", "program": "our DFT code", "known_error": "In our tests on 61 crystals, our DFT code and VASP agreed within 0.05 eV on a centre and 1 point on a share nine times in ten, but another choice of orbitals often changes a share by 10 to 60% of itself, and typically moves a centre by 0.1 eV, or by 0.3 for an early metal's d and 0.7 for a metal's p."}, "notes": ["Our DFT code projects the states on free atoms' orbitals, made orthogonal by Löwdin's method, and our own script averages over energy, so counts and shares are approximate.", "A shell's centre is the mean energy of the middle 80% of its filled states, over all its element's atoms, and its marks are the means around their 10% and 90% points. Its count includes its share of the bonds, so a formally empty shell has one too.", "Energies are from the Fermi level, and states are counted down to −17 eV. A shell may have gaps between its marks, so its centre is a mean and needn't be a level. Weight in a distant band can pull a mark far out, and the centre too.", "Densities of states are of both spins, and are converged to about 5%, except beside narrow peaks and in dips. Those at the Fermi level are averaged over about 0.1 eV, so beside a steep edge they take in its tail.", "The rest of the states lies in shells that aren't named, such as most elements' outer s, or in no orbital, as between the atoms. Most metals' empty p shells aren't projected on, so their neighbours' counts and shares take in part of that weight.", "These states are calculated without spin–orbit coupling, which would split Te 5p."], "values": {"filled_shells": {"Zr 4d": {"electrons_per_atom": 3.3, "centre_eV": -1.96, "lower_mark_eV": -5.9, "upper_mark_eV": -0.4}, "Si 3p": {"electrons_per_atom": 2.8, "centre_eV": -3.44, "lower_mark_eV": -6.7, "upper_mark_eV": -2.1}, "Te 5s": {"electrons_per_atom": 1.7, "centre_eV": -12.51, "lower_mark_eV": -12.9, "upper_mark_eV": -11.0}, "Te 5p": {"electrons_per_atom": 4.4, "centre_eV": -4.25, "lower_mark_eV": -5.6, "upper_mark_eV": -2.6}}, "states_at_the_fermi_level_per_eV_per_atom": 0.61, "mean_states_per_eV_per_atom_in_ranges_from_the_fermi_level": {"−1.5 to 0 eV": 0.83, "−0.3 to 0 eV": 0.57, "0 to 0.3 eV": 0.4, "0 to 1.5 eV": 0.53}, "shares_at_the_fermi_level_percent": {"Zr 4d": 86, "Te 5p": 5, "Si 3p": 1, "the rest": 8}, "states_at_the_fermi_level_per_eV_per_atom_of_its_element": {"Zr 4d": 0.92, "Si 3p": 0.027, "Te 5s": 0.003, "Te 5p": 0.1}}, "structure": {"cell": {"a": 10.975, "c": 5.214}, "sites": [["Zr", "16k", 0.083, 0.2018, 0], ["Si", "4a", 0, 0, 0.25], ["Te", "8h", 0.1462, 0.6462, 0]], "relaxed_in": "r²SCAN", "starting_structure": "a calculated one, made by putting other elements into a structure from the Materials Project or the Crystallography Open Database and relaxing it with the learned potential PET-OMat"}, "ground_state": {"method": "r²SCAN", "program": "our DFT code", "energy_above_hull_meV_per_atom": 33, "magnetic_order": "none"}, "notes_on_the_results": {"notes": ["Within 1.5 eV of the Fermi level the density of states, per eV and atom and averaged over about 0.1 eV, is highest (1.11) at −0.60 eV. It stays above half of that from −1.48 to −0.18 eV. Within 1.5 eV of the Fermi level it is lowest (0.22) at +0.30 eV."]}, "run_times": {"this_property": ["Our DFT code, r²SCAN single point with density of states (14 atoms, 8×8×8 k-mesh, 14×14×14 k-mesh for the density of states): 64 s on 16 vCPUs (AMD EPYC)."]}}